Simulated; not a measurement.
{"formula": "FeZn2Al", "space_group": "I4/mmm", "property": "altermagnetism and spin splitting", "method": {"name": "r²SCAN", "program": "dft", "known_error": "Its classing of a given order agreed with a second analysis for all 137 antiferromagnets in our tests, so it is as sure as the calculated order and structure."}, "notes": ["The remaining notes are on the crystal's structure and ground state.", "r²SCAN puts the magnetic metals Cr, Fe and Co too low in energy beside many of their compounds, so one that has been made can seem unstable, most of all where that element is among its competing phases.", "r²SCAN can give a metal moments that are too large, or that the real one lacks, and can choose the wrong order."], "values": {"is_altermagnet": false, "largest_spin_moment_within_a_sphere_μB": 2.24}, "structure": {"cell": {"a": 3.64, "c": 7.907}, "sites": [["Fe", "2a", 0, 0, 0], ["Zn", "4d", 0, 0.5, 0.25], ["Al", "2b", 0, 0, 0.5]], "relaxed_in": "r²SCAN", "starting_structure": "a calculated one from the Alexandria database"}, "ground_state": {"method": "r²SCAN", "program": "dft", "energy_above_hull_meV_per_atom": 40, "magnetic_order": "antiferromagnetic"}, "notes_on_the_results": {"notes": ["In the calculated order, spins are parallel out to 3.64 Å, and opposed in all of the Fe–Fe pairs at 4.72 Å and in none at 5.15 Å. The real crystal's pattern can be another.", "It isn't an altermagnet, since a translation takes one spin's atoms to the other's, which makes the two spins' bands the same at every k-point. None of the orders that were searched is one."]}}